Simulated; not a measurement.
{"formula": "Sr6SnO8", "space_group": "Fm-3m", "property": "effective masses", "method": {"name": "r²SCAN without spin–orbit coupling or phonons, as the bare bands' conductivity masses, averaged over each edge's carriers at 300 K", "program": "The DFT code and BoltzTraP2 26.3.1", "known_error": "In our tests against HSE06 with spin–orbit coupling, r²SCAN's mean masses were 8% off for the electrons of 12 semiconductors and 13% off for the holes of nine, which were mostly too light."}, "notes": ["The distance to the next band is the least at one k-point, among the states within 0.1 eV of the edge.", "The remaining notes are on the crystal's structure and ground state.", "The gap in r²SCAN is typically 20 to 30% too narrow, by our tests."], "structure": {"cell": {"a": 10.135}, "sites": [["Sr", "24d", 0, 0.25, 0.25], ["Sn", "4a", 0, 0, 0], ["O", "8c", 0.25, 0.25, 0.25], ["O", "24e", 0.2105, 0, 0]], "relaxed_in": "r²SCAN", "starting_structure": "a calculated one, made by putting other elements into a structure from the Materials Project or the Crystallography Open Database and relaxing it with the learned potential PET-OMat"}, "values": {"electron_mass_mₑ": 0.41, "electron_density_of_states_mass_mₑ": 0.4, "effective_density_of_conduction_states_at_300_K_per_cm3": 6.4e+18, "conduction_bottom_at": "Γ", "distance_to_the_next_conduction_band_eV": 1.63, "hole_mass_mₑ": 1.6, "hole_density_of_states_mass_mₑ": 7.6, "effective_density_of_valence_states_at_300_K_per_cm3": 5.3e+20, "valence_top_at": "X", "distance_to_the_next_valence_band_eV": 0.0}, "ground_state": {"method": "r²SCAN", "program": "dft", "energy_above_hull_meV_per_atom": 31, "magnetic_order": "none"}, "notes_on_the_results": {"notes": ["Two bands meet at the valence top."]}, "run_times": {"this_property": ["r²SCAN single point with band energies, 2 runs (15 atoms, 4×4×4 k-mesh): 10 s (bands at 16 k-points) and 13 s (bands at 10 k-points) on 4 vCPUs (Intel Xeon).", "r²SCAN single point with band energies, 4 runs (15 atoms, 4×4×4 k-mesh): from 6 s (bands at 148 k-points) to 13 s (bands at 320 k-points) on 16 vCPUs, summing to 40 s.", "BoltzTraP2, band interpolation and Boltzmann transport (15 atoms, 12 bands, 230 irreducible k-points): 15 s on 4 vCPUs (AMD EPYC).", "Together these used 13 vCPU-minutes."]}}